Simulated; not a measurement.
{"formula": "La6IrSb2", "space_group": "P-62m", "property": "relaxed structure and formation energy", "method": {"name": "r²SCAN+rVV10", "program": "dft", "known_error": "On compounds with a large volume per atom in our tests, it missed measured formation enthalpies by 0.06 eV per atom and volumes by 1.7% on average. Its competing phases and elements may have used any of our builds. Put on one zero, their energies agreed within 0.13 meV per atom in nine of ten, but about one magnetic run in fifty ended in another state."}, "notes": ["A learned potential took the relaxation's first steps, and DFT finished it. No distortion of lower symmetry was looked for, except any that an order of spins or orbitals brings, so the crystal may be unstable against one.", "The values with spin–orbit coupling rest on a further run, with no atom moved and the spins started along c. All the others leave it out.", "The hull is built from a list of measured and predicted phases of these elements, in the same method. Most of those were relaxed by a learned potential and then loosely by DFT, which in a few left the potential's cell as it was.", "In our tests the cohesive energies of 22 transition metals missed by 0.4 eV per atom on average, and a compound carries its elements' errors in proportion.", "The states at the Fermi level are averaged over about 0.1 eV.", "A label such as La1 counts that element's sites, in the structure's order.", "The formation energy is relative to double hcp La, fcc Ir and rhombohedral Sb.", "Our list of phases has no other structure of this formula, so none was compared.", "r²SCAN+rVV10 can give a metal moments that are too large, or that the real one lacks, and can choose the wrong order."], "caution": "Some of these results are doubtful; see the notes after them.", "structure": {"cell": {"a": 8.723, "c": 4.234}, "sites": [["La", "3f", 0.4086, 0, 0], ["La", "3g", 0.7616, 0, 0.5], ["Ir", "1a", 0, 0, 0], ["Sb", "2d", "1/3", "2/3", 0.5]], "relaxed_in": "r²SCAN+rVV10", "before_relaxation": {"source": "a calculated one from the Alexandria database", "space_group": "P-62m", "cell": {"a": 8.744, "c": 4.205}, "sites": [["La", "3f", 0.4097, 0, 0], ["La", "3g", 0.7589, 0, 0.5], ["Ir", "1a", 0, 0, 0], ["Sb", "2d", "1/3", "2/3", 0.5]]}}, "values": {"formation_energy_eV_per_atom": -0.91, "energy_above_hull_meV_per_atom": 53, "cohesive_energy_eV_per_atom": 5.19, "band_gap_eV": 0.0, "states_at_fermi_level_per_eV_per_atom": 0.85, "unenhanced_sommerfeld_coefficient_mJ_per_K2_per_mol_of_atoms": 2.01, "density_g_per_cm3": 7.55, "volume_Å3_per_atom": 31.0, "magnetic_order": "ferromagnetic", "kind_of_order_is_decided_in_this_method": false, "net_moment_μB_per_formula_unit": 1.8, "formation_energy_with_spin_orbit_eV_per_atom": -0.908, "band_gap_with_spin_orbit_eV": 0.0, "states_at_fermi_level_with_spin_orbit_per_eV_per_atom": 0.81, "dimensions_of_bonding": 3, "is_polar": false, "nearest_neighbours_Å": {"La–Ir": 2.97, "La–Sb": 3.39}, "neighbours": {"La1": "4 Sb at 3.39 Å, 1 Ir at 3.56 Å and 6 La (2 at 3.74 and 4 at 3.75 Å)", "La2": "2 Ir at 2.97 Å (91° apart), 2 Sb at 3.40 Å and 8 La (2 at 3.60, 2 at 3.74 and 4 at 3.75 Å)", "Ir": "9 La (6 at 2.97 and 3 at 3.56 Å)", "Sb": "9 La (6 at 3.39 and 3 at 3.40 Å)"}, "lowest_mixture_of_other_formulas": [{"formula": "La5IrSb2", "space_group": "Pnma", "share_of_atoms": 0.889, "formation_energy_eV_per_atom": -1.083, "structure_is_from": "Alexandria"}, {"formula": "La", "share_of_atoms": 0.111}], "energy_above_that_mixture_meV_per_atom": 53}, "notes_on_the_results": {"notes": ["The magnetic order is undecided, since the lowest states are too close to rank with confidence.", "In its magnetic order, a distortion strains the crystal by up to 0.6% and shifts atoms by up to 0.05 Å, which is averaged out in the structure that is given."]}, "run_times": {"relaxation_and_ground_state": ["The learned potential PET-MAD, first guess at the structure, which DFT may not use (9 atoms): 11 s on 4 vCPUs (Intel Xeon).", "r²SCAN+rVV10 single point, 3 runs (9 atoms): from 16 s (128 k-points, light settings) to 45 s (128 k-points, spin-polarised, light settings) on 4 vCPUs, summing to 1.7 min.", "r²SCAN+rVV10 single point, 5 runs (spin-polarised): from 35 s (9 atoms, 432 k-points) to 1.8 min (18 atoms, 4×4×4 k-mesh, light settings) on 16 vCPUs (AMD EPYC), summing to 6.8 min.", "r²SCAN+rVV10 relaxation, 7 runs (spin-polarised): from 32 s (9 atoms, 225 k-points, 5 steps) to 3.0 min (18 atoms, 72 k-points, 5 steps) on 16 vCPUs (AMD EPYC), summing to 14 min.", "r²SCAN+rVV10 single point (18 atoms, 4×4×4 k-mesh, spin-polarised, light settings): 57 s on 16 vCPUs (AMD EPYC).", "r²SCAN+rVV10 single point with band energies (9 atoms, 432 k-points, bands at 160 k-points, spin-polarised): 1.8 min on 16 vCPUs (AMD EPYC).", "r²SCAN+rVV10 single point with density of states (9 atoms, 64 k-points, 512-point k-mesh for the density of states, spin-polarised): 39 s on 16 vCPUs (AMD EPYC).", "r²SCAN+rVV10+SOC single point with density of states (9 atoms, 64 k-points, 512-point k-mesh for the density of states): 2.4 min on 16 vCPUs (AMD EPYC).", "Together these used 7.2 vCPU-hours."]}}